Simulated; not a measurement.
{"formula": "HoIn", "space_group": "Pm-3m", "property": "orbital make-up of the electronic states", "method": {"name": "r²SCAN, with Löwdin's projections of the states", "program": "our DFT code", "known_error": "In our tests on 61 crystals, our DFT code and VASP agreed within 0.05 eV on a centre and 1 point on a share nine times in ten, but another choice of orbitals often changes a share by 10 to 60% of itself, and typically moves a centre by 0.1 eV, or by 0.3 for an early metal's d and 0.7 for a metal's p."}, "notes": ["Our DFT code projects the states on free atoms' orbitals, made orthogonal by Löwdin's method, and our own script averages over energy, so counts and shares are approximate.", "A shell's centre is the mean energy of the middle 80% of its filled states, over all its element's atoms, and its marks are the means around their 10% and 90% points. Its count includes its share of the bonds, so a formally empty shell has one too.", "Energies are from the Fermi level, and states are counted down to −17 eV. A shell may have gaps between its marks, so its centre is a mean and needn't be a level. Weight in a distant band can pull a mark far out, and the centre too.", "Densities of states are of both spins, and are converged to about 5%, except beside narrow peaks and in dips. Those at the Fermi level are averaged over about 0.1 eV, so beside a steep edge they take in its tail.", "The rest of the states lies in shells that aren't named, such as most elements' outer s, or in no orbital, as between the atoms. Most metals' empty p shells aren't projected on, so their neighbours' counts and shares take in part of that weight.", "The d shell of Ho is wide enough to take in part of the neighbours' states, so its weight in the filled states and at the Fermi level can be too high.", "These states are calculated without spin–orbit coupling, which would split In 5p.", "The remaining notes are on the crystal's structure and ground state.", "A real form can lie above another if it is made at high pressure or temperature. DFT can also misrank two forms, as r²SCAN puts rutile above anatase, and hcp Co above bcc.", "Ho is calculated as trivalent, with its 4f electrons held in the core, so their moment and levels are left out. Its PAW file is pslibrary's, regenerated with an added f projector that was set by agreement with VASP."], "values": {"filled_shells": {"Ho 5d": {"electrons_per_atom": 2.2, "centre_eV": -2.16, "lower_mark_eV": -5.8, "upper_mark_eV": -0.3}, "In 5s": {"electrons_per_atom": 1.1, "centre_eV": -6.01, "lower_mark_eV": -7.6, "upper_mark_eV": -3.1}, "In 5p": {"electrons_per_atom": 2.2, "centre_eV": -2.41, "lower_mark_eV": -5.7, "upper_mark_eV": -0.8}}, "states_at_the_fermi_level_per_eV_per_atom": 0.46, "mean_states_per_eV_per_atom_in_ranges_from_the_fermi_level": {"−1.5 to 0 eV": 0.54, "−0.3 to 0 eV": 0.46, "0 to 0.3 eV": 0.45, "0 to 1.5 eV": 0.96}, "shares_at_the_fermi_level_percent": {"Ho 5d": 68, "In 5p": 19, "In 5s": 6, "the rest": 7}, "states_at_the_fermi_level_per_eV_per_atom_of_its_element": {"Ho 5d": 0.63, "In 5s": 0.054, "In 5p": 0.18}}, "structure": {"cell": {"a": 3.72}, "sites": [["Ho", "1a", 0, 0, 0], ["In", "1b", 0.5, 0.5, 0.5]], "relaxed_in": "r²SCAN", "starting_structure": "a measured one from the Crystallography Open Database"}, "ground_state": {"method": "r²SCAN", "program": "our DFT code", "energy_above_hull_meV_per_atom": 12, "magnetic_order_without_4f_moments": "none"}, "notes_on_the_results": {"notes": ["Within 1.5 eV of the Fermi level the density of states, per eV and atom and averaged over about 0.1 eV, is highest (1.64) at +0.80 eV. Within 1.5 eV of the Fermi level it is lowest (0.43) at +0.25 eV.", "The remaining notes are on the crystal's structure and ground state.", "The crystal lies 12 meV per atom above another structure of this formula, one built by analogy with a form of YIn, in space group P4/mmm."]}, "run_times": {"this_property": ["Our DFT code, r²SCAN single point with density of states (2 atoms, 10×10×10 k-mesh, 18×18×18 k-mesh for the density of states): 7 s on 4 vCPUs (AMD EPYC)."]}}